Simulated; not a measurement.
{"formula": "PbCrF5", "space_group": "C2/c", "property": "Bader charges", "method": {"name": "r²SCAN+U (U = 1 eV on Cr), with Bader's analysis of the density", "program": "our DFT code", "known_error": "In our tests on over 100 crystals, our DFT code's and VASP's mean charges of an element differed by 0.01 e in the median, and by about 0.3 e at most, in perchlorates, where our DFT code's match a calculation with all the electrons."}, "notes": ["A Bader charge is not an oxidation state: in a salt it's usually smaller, and in an alloy it also counts how the atoms share the space.", "Our own script averages the atoms' charges, and gives any maximum of the density on a bond between two like atoms of a non-metal or metalloid to those atoms.", "The values leave out spin–orbit coupling.", "The remaining notes are on the crystal's structure and ground state.", "In our tests on five chlorides and bromides, the gap in r²SCAN with a U was up to 1.5 eV too narrow. We have tested no fluoride, whose gap may be several eV too narrow.", "r²SCAN+U can choose the wrong magnetic order, or give one to a crystal that really has none."], "caution": "The crystal's structure or ground state is in some doubt; see the notes after the results.", "values": {"mean_charges_e": {"Pb": 1.66, "Cr": 2.08, "F": -0.75}, "mean_basin_volumes_Å3": {"Pb": 22.2, "Cr": 7.6, "F": 15.4}}, "structure": {"cell": {"a": 8.626, "b": 6.837, "c": 7.674, "beta": 108.59}, "sites": [["Pb", "4e", 0, 0.4674, 0.25], ["Cr", "4a", 0, 0, 0], ["F", "4e", 0, 0.0589, 0.25], ["F", "8f", -0.0415, 0.2732, 0.9446], ["F", "8f", 0.2259, -0.0503, 0.5756]], "relaxed_in": "r²SCAN+U (U = 1 eV on Cr)", "starting_structure": "a calculated one from the Alexandria database"}, "ground_state": {"method": "r²SCAN+U", "program": "our DFT code", "energy_above_hull_meV_per_atom": 40, "magnetic_order": "antiferromagnetic"}, "notes_on_the_results": {"notes": ["The remaining notes are on the crystal's structure and ground state.", "The crystal's relaxation moved far from the starting structure."]}, "run_times": {"this_property": ["Our DFT code, r²SCAN+U single point with Bader charges (28 atoms, 120 k-points, spin-polarised): 87 s on 16 vCPUs (Intel Xeon)."]}}